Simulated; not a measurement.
{"formula": "CaInTe2", "space_group": "P4/mmm", "property": "Bader charges", "method": {"name": "r²SCAN+rVV10, with Bader's analysis of the density", "program": "our DFT code", "known_error": "In our tests on over 100 crystals, our DFT code's and VASP's mean charges of an element differed by 0.01 e in the median, and by about 0.3 e at most, in perchlorates, where our DFT code's match a calculation with all the electrons."}, "notes": ["Sites are numbered by element in the order of the structure's list, and are given only where an element's atoms differ by 0.05 e or more.", "A Bader charge is not an oxidation state: in a salt it's usually smaller, and in an alloy it also counts how the atoms share the space.", "Our own script averages the atoms' charges, and gives any maximum of the density on a bond between two like atoms of a non-metal or metalloid to those atoms.", "Electrons between the atoms, as in an electride, count as an atom's unless the density has a maximum there.", "The values leave out spin–orbit coupling."], "structure": {"cell": {"a": 4.416, "c": 6.378}, "sites": [["Ca", "1a", 0, 0, 0], ["In", "1d", 0.5, 0.5, 0.5], ["Te", "1b", 0, 0, 0.5], ["Te", "1c", 0.5, 0.5, 0]], "relaxed_in": "r²SCAN+rVV10", "starting_structure": "a calculated one from the Alexandria database"}, "values": {"mean_charges_e": {"Ca": 1.47, "In": 0.67, "Te": -1.07}, "charges_of_unlike_sites_e": {"Te1": -0.9, "Te2": -1.24}, "mean_basin_volumes_Å3": {"Ca": 14.6, "In": 23.8, "Te": 43.0}}, "ground_state": {"method": "r²SCAN+rVV10", "program": "our DFT code", "energy_above_hull_meV_per_atom": 58, "magnetic_order": "none"}, "notes_on_the_results": {"notes": ["The remaining notes are on the crystal's structure and ground state.", "The crystal's relaxation began in space group P4mm with 4 atoms in the primitive cell, and ended within 0.03 Å of the higher symmetry of space group P4/mmm."]}, "run_times": {"this_property": ["Our DFT code, r²SCAN+rVV10 single point with Bader charges (4 atoms, 1,694 k-points): 16 s on 4 vCPUs (AMD EPYC)."]}}